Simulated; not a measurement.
{"formula": "CoTi(SO4)3", "space_group": "Cc", "property": "electric field gradients and quadrupole couplings", "method": {"name": "r²SCAN+U (U = 2.3 eV on Co and 1.4 eV on Ti)", "program": "dft", "known_error": "In our tests on 74 crystals, none a known magnet or with a U, 83 quadrupole couplings lay typically 10% from the measured ones, but small ones can be far off, and in four salts with nearly degenerate d orbitals Fe's Mössbauer splittings were mostly 1.6 to 3 times too large."}, "notes": ["The gradients are for atoms at rest. Vzz is the tensor's principal value of largest size. A coupling is the size of eQVzz/h, for the isotope's tabulated quadrupole moment Q (Stone, IAEA, INDC(NDS)-0833, 2021). A site's number counts its element's sites in the structure's order.", "The gradients are those of the magnetic state, whose order, uneven filling of the orbitals or slight distortion can give a site a gradient or an asymmetry that the structure's symmetry forbids. Where it makes a site's atoms differ, the largest is given. An NQR line leaves out the hyperfine field of that order, which would split it.", "The remaining notes are on the crystal's structure and ground state.", "In our tests on oxides, the gap in r²SCAN with a U missed measured ones by 0.5 eV on average, and was about as often too wide as too narrow.", "r²SCAN+U can choose the wrong magnetic order, or give one to a crystal that really has none.", "With a U, an order of the d orbitals can distort a crystal far more than it really does."], "caution": "The crystal's structure or ground state is in some doubt; see the notes after the results.", "values": {"sites": {"Co": {"Vzz_1e21_V_per_m2": 8.16, "asymmetry": 0.47, "Vzz_axis": "at 43° to its shortest bond (to O)", "isotope": "59Co", "quadrupole_coupling_size_MHz": 82.8, "highest_NQR_line_MHz": 17.3}, "Ti": {"Vzz_1e21_V_per_m2": -0.75, "asymmetry": 0.28, "isotope": "49Ti", "quadrupole_coupling_size_MHz": 4.49, "highest_NQR_line_MHz": 0.954}, "S1": {"Vzz_1e21_V_per_m2": -3.91, "asymmetry": 0.3, "isotope": "33S", "quadrupole_coupling_size_MHz": 6.56, "highest_NQR_line_MHz": 3.33}, "S2": {"Vzz_1e21_V_per_m2": -3.85, "asymmetry": 0.28, "isotope": "33S", "quadrupole_coupling_size_MHz": 6.45, "highest_NQR_line_MHz": 3.27}, "S3": {"Vzz_1e21_V_per_m2": -3.86, "asymmetry": 0.31, "isotope": "33S", "quadrupole_coupling_size_MHz": 6.48, "highest_NQR_line_MHz": 3.29}, "O1": {"Vzz_1e21_V_per_m2": 13.5, "asymmetry": 0.07, "isotope": "17O", "quadrupole_coupling_size_MHz": 8.36, "highest_NQR_line_MHz": 2.51}, "O2": {"Vzz_1e21_V_per_m2": 14.5, "asymmetry": 0.13, "isotope": "17O", "quadrupole_coupling_size_MHz": 8.97, "highest_NQR_line_MHz": 2.68}, "O3": {"Vzz_1e21_V_per_m2": 13.8, "asymmetry": 0.21, "isotope": "17O", "quadrupole_coupling_size_MHz": 8.57, "highest_NQR_line_MHz": 2.55}, "O4": {"Vzz_1e21_V_per_m2": 13.5, "asymmetry": 0.1, "isotope": "17O", "quadrupole_coupling_size_MHz": 8.33, "highest_NQR_line_MHz": 2.49}, "O5": {"Vzz_1e21_V_per_m2": 14.5, "asymmetry": 0.1, "isotope": "17O", "quadrupole_coupling_size_MHz": 8.98, "highest_NQR_line_MHz": 2.69}, "O6": {"Vzz_1e21_V_per_m2": 14.5, "asymmetry": 0.11, "isotope": "17O", "quadrupole_coupling_size_MHz": 8.98, "highest_NQR_line_MHz": 2.69}, "O7": {"Vzz_1e21_V_per_m2": 14.5, "asymmetry": 0.09, "isotope": "17O", "quadrupole_coupling_size_MHz": 9.0, "highest_NQR_line_MHz": 2.69}, "O8": {"Vzz_1e21_V_per_m2": 14.5, "asymmetry": 0.11, "isotope": "17O", "quadrupole_coupling_size_MHz": 8.97, "highest_NQR_line_MHz": 2.68}, "O9": {"Vzz_1e21_V_per_m2": 14.5, "asymmetry": 0.12, "isotope": "17O", "quadrupole_coupling_size_MHz": 8.96, "highest_NQR_line_MHz": 2.68}, "O10": {"Vzz_1e21_V_per_m2": 13.9, "asymmetry": 0.2, "isotope": "17O", "quadrupole_coupling_size_MHz": 8.63, "highest_NQR_line_MHz": 2.57}, "O11": {"Vzz_1e21_V_per_m2": 13.9, "asymmetry": 0.2, "isotope": "17O", "quadrupole_coupling_size_MHz": 8.58, "highest_NQR_line_MHz": 2.56}, "O12": {"Vzz_1e21_V_per_m2": 13.5, "asymmetry": 0.06, "isotope": "17O", "quadrupole_coupling_size_MHz": 8.36, "highest_NQR_line_MHz": 2.51}}}, "structure": {"cell": {"a": 14.336, "b": 8.211, "c": 9.217, "beta": 121.42}, "sites": [["Co", "4a", 0, 0.2469, 0], ["Ti", "4a", 0.1959, 0.2499, 0.5853], ["S", "4a", 0.1009, 0.0404, 0.7925], ["S", "4a", 0.2399, 0.3956, 0.2905], ["S", "4a", 0.452, 0.1109, 0.7898], ["O", "4a", 0.0155, 0.06, 0.1607], ["O", "4a", 0.0395, 0.2932, 0.4375], ["O", "4a", 0.0566, 0.1707, 0.8436], ["O", "4a", 0.1673, 0.2804, 0.1617], ["O", "4a", 0.1702, 0.1106, 0.7302], ["O", "4a", 0.1797, 0.0617, 0.4431], ["O", "4a", 0.2076, 0.434, 0.725], ["O", "4a", 0.2263, 0.3896, 0.4417], ["O", "4a", 0.3507, 0.21, 0.7322], ["O", "4a", 0.3526, 0.369, 0.3412], ["O", "4a", 0.439, 0.0476, 0.3439], ["O", "4a", 0.474, 0.1008, 0.6534]], "relaxed_in": "r²SCAN+U (U = 2.3 eV on Co and 1.4 eV on Ti)", "starting_structure": "a guess, made by putting other elements into another crystal's structure, and relaxing or resizing it with learned potentials"}, "ground_state": {"method": "r²SCAN+U", "program": "dft", "energy_above_hull_meV_per_atom": 0, "magnetic_order": "antiferromagnetic"}, "notes_on_the_results": {"notes": ["By Löwdin's projections, Co's d orbitals hold 7.17 electrons, and dxy + dx²−y² − (dxz + dyz)/2 − dz² is +0.29, with z along the axis of Vzz. These counts move charge from anions to cations, so they compare only between sites with like neighbours, and to about 0.03 electron. A positive imbalance makes Vzz more positive, but uneven p orbitals, which aren't counted, often outweigh it.", "The remaining notes are on the crystal's structure and ground state.", "The crystal's relaxation began in space group R3c with 34 atoms in the primitive cell, and didn't keep that symmetry.", "The electrons with a U may settle in several states, and this is the lowest that a search found in this cell."]}, "run_times": {"this_property": ["r²SCAN+U single point with electric field gradients (34 atoms, 96 k-points, spin-polarised): 2.2 min on 16 vCPUs (AMD EPYC).", "r²SCAN+U single point (34 atoms, 96 k-points, spin-polarised): 3.7 min on 16 vCPUs (AMD EPYC).", "Together these used 95 vCPU-minutes."]}}